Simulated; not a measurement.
{"formula": "BaAu2Ga3", "space_group": "C2/m", "property": "orbital make-up of the electronic states", "method": {"name": "r²SCAN, with Löwdin's projections of the states", "program": "our DFT code", "known_error": "In our tests on 61 crystals, our DFT code and VASP agreed within 0.05 eV on a centre and 1 point on a share nine times in ten, but another choice of orbitals often changes a share by 10 to 60% of itself, and typically moves a centre by 0.1 eV, or by 0.3 for an early metal's d and 0.7 for a metal's p."}, "notes": ["Our DFT code projects the states on free atoms' orbitals, made orthogonal by Löwdin's method, and our own script averages over energy, so counts and shares are approximate.", "A shell's centre is the mean energy of the middle 80% of its filled states, over all its element's atoms, and its marks are the means around their 10% and 90% points. Its count includes its share of the bonds, so a formally empty shell has one too.", "Energies are from the Fermi level, and states are counted down to −12 eV, or −17 for Ba 5p, Ga 4s and Ga 4p. A shell may have gaps between its marks, so its centre is a mean and needn't be a level. Weight in a distant band can pull a mark far out, and the centre too.", "Densities of states are of both spins, and are converged to about 5%, except beside narrow peaks and in dips. Those at the Fermi level are averaged over about 0.1 eV, so beside a steep edge they take in its tail.", "The rest of the states lies in shells that aren't named, such as most elements' outer s, or in no orbital, as between the atoms. Most metals' empty p shells aren't projected on, so their neighbours' counts and shares take in part of that weight.", "The empty d shell of Ba is projected on for the shares, and not for the counts.", "The d shell of Ba is wide enough to take in part of the neighbours' states, so its weight at the Fermi level can be too high.", "These states are calculated without spin–orbit coupling, which would split Au 5d and Ba 5p."], "structure": {"cell": {"a": 16.164, "b": 4.479, "c": 8.13, "beta": 112.18}, "sites": [["Ba", "4i", 0.1476, 0, 0.0867], ["Au", "4i", 0.1712, 0, 0.6184], ["Au", "4i", 0.4851, 0, 0.8116], ["Ga", "4i", 0.0094, 0, 0.3491], ["Ga", "4i", 0.3221, 0, 0.5619], ["Ga", "4i", 0.3727, 0, 0.2655]], "relaxed_in": "r²SCAN", "starting_structure": "a calculated one from the Alexandria database"}, "values": {"filled_shells": {"Ba 5p": {"electrons_per_atom": 5.9, "centre_eV": -13.7, "lower_mark_eV": -13.9, "upper_mark_eV": -13.0}, "Au 5d": {"electrons_per_atom": 9.6, "centre_eV": -5.09, "lower_mark_eV": -6.2, "upper_mark_eV": -3.8}, "Ga 4s": {"electrons_per_atom": 1.4, "centre_eV": -6.01, "lower_mark_eV": -9.3, "upper_mark_eV": -1.4}, "Ga 4p": {"electrons_per_atom": 2.2, "centre_eV": -3.38, "lower_mark_eV": -8.2, "upper_mark_eV": -0.4}}, "states_at_the_fermi_level_per_eV_per_atom": 0.43, "mean_states_per_eV_per_atom_in_ranges_from_the_fermi_level": {"−1.5 to 0 eV": 0.43, "−0.3 to 0 eV": 0.42, "0 to 0.3 eV": 0.4, "0 to 1.5 eV": 0.37}, "shares_at_the_fermi_level_percent": {"Ga 4p": 52, "Ba 5d": 23, "Au 5d": 8, "Ga 4s": 7, "the rest": 10}, "states_at_the_fermi_level_per_eV_per_atom_of_its_element": {"Ba 5d": 0.59, "Au 5d": 0.098, "Ga 4s": 0.058, "Ga 4p": 0.45}}, "ground_state": {"method": "r²SCAN", "program": "our DFT code", "energy_above_hull_meV_per_atom": 61, "magnetic_order": "none"}, "notes_on_the_results": {"notes": ["Within 1.5 eV of the Fermi level the density of states, per eV and atom and averaged over about 0.1 eV, is highest (0.50) at −1.00 eV. Within 1.5 eV of the Fermi level it is lowest (0.30) at +1.00 eV."]}, "run_times": {"this_property": ["Our DFT code, r²SCAN single point with density of states, 2 runs (12 atoms, 320 k-points, 2,025-point k-mesh for the density of states): 76 to 94 s each on 16 vCPUs (AMD EPYC).", "Of these, the runs added for the analysis of the shells (methods run: r²SCAN) used 20 vCPU-minutes.", "Of these, the runs added for the analysis of the Fermi level (methods run: r²SCAN) used 25 vCPU-minutes.", "A calculation may also rest on runs that weren't added for it."]}}